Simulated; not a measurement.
{"formula": "Zn5SeS4", "space_group": "I-4m2", "property": "surface energy and band edges", "of": {"face": "(1 1 10)", "termination": "Zn5SeS4, with Zn5SeS4 at 1.92 Å beneath it as cut"}, "method": {"name": "r²SCAN on a slab, with HSE06 for the band edges that are marked so", "program": "dft", "known_error": "In our tests on ten faces, ionisation energies were on average 0.4 eV off in HSE06 and 0.8 in r²SCAN, and up to 1.1 and 1.7 too low (MgO), and seven faces' affinities 0.3 and 0.4 eV off on average, and up to 0.9 and 1.2; the surface energy is untested."}, "notes": ["The cut breaks 7.6 Zn–S (2.34 Å) and 1.9 Zn–Se (2.43 Å) bonds per nm², for the two new faces together.", "The slab is bare and stoichiometric. A learned potential (PET-OMat) chose its cut and starting positions, from which r²SCAN relaxed it, with its middle held. A reconstruction may have been missed.", "The remaining notes are on the crystal's structure and ground state.", "The gap in r²SCAN is typically 20 to 30% too narrow, by our tests."], "structure": {"cell": {"a": 3.851, "c": 27.201}, "sites": [["Zn", "2a", 0, 0, 0], ["Zn", "4e", 0, 0, 0.1957], ["Zn", "4e", 0, 0, 0.4022], ["Se", "2c", 0, 0.5, 0.25], ["S", "4f", 0, 0.5, 0.0489], ["S", "4f", 0, 0.5, 0.6468]], "relaxed_in": "r²SCAN", "starting_structure": "a calculated one from the Materials Project", "slab": {"atoms": 90, "thickness_A": 17.3, "surface_cell": {"a": 5.45, "b": 19.24, "gamma": 90.0}}}, "values": {"surface_energy_J_per_m2": 0.51, "ionisation_energy_eV": 6.18, "electron_affinity_eV": 3.75, "ionisation_energy_hse06_eV": 6.58, "electron_affinity_hse06_eV": 3.53, "gap_at_face_eV": 2.43, "tensile_surface_stress_averaged_over_directions_N_per_m": 0.2, "outer_atoms_move_out_from_slab_middle_A": {"Zn": -0.44, "S": 0.1, "Se": 0.27}}, "ground_state": {"method": "r²SCAN", "program": "dft", "energy_above_hull_meV_per_atom": 6, "magnetic_order": "none"}, "run_times": {"this_property": ["The learned potential PET-OMat, first guess at the structure, which DFT may not use (10 atoms): 7 s on 4 vCPUs (AMD EPYC).", "The learned potential PET-OMat, screening and relaxations of candidate slabs, 4 runs (at most 128 atoms): from 34 s (1 face) to 5.9 min (14 faces) on 16 vCPUs, summing to 8.2 min.", "r²SCAN relaxation in a fixed cell, 9 runs (cell with vacuum): from 9 s (20 atoms, 9 k-points, 3 steps) to 79 s (90 atoms, 5 k-points, 5 steps) on 16 vCPUs (AMD EPYC), summing to 5.0 min.", "r²SCAN relaxation in a fixed cell (20 atoms, 9 k-points, cell with vacuum, 3 steps): 20 s on 4 vCPUs (AMD EPYC).", "r²SCAN single point, 16 runs: from 16 s (40 atoms, 16 k-points, cell with vacuum) to 5.1 min (50 atoms, 60 k-points, cell with vacuum) on 16 vCPUs (AMD EPYC), summing to 17 min.", "r²SCAN single point, 10 runs: from 12 s (20 atoms, 9 k-points, cell with vacuum) to 35 s (20 atoms, 16 k-points, cell with vacuum) on 4 vCPUs (AMD EPYC), summing to 4.0 min.", "r²SCAN single point with band energies, 5 runs (cell with vacuum): from 53 s (40 atoms, 16 k-points, bands at 28 k-points) to 3.5 min (90 atoms, 6 k-points, bands at 15 k-points) on 16 vCPUs (AMD EPYC), summing to 9.8 min.", "r²SCAN single point with band energies (10 atoms, 49 k-points, bands at 1 k-point): 9 s on 4 vCPUs (AMD EPYC).", "HSE06 single point (10 atoms, 49 k-points): 15 s on 16 vCPUs (AMD EPYC).", "HSE06 single point, 5 runs (cell with vacuum): from 1.9 min (20 atoms, 9 k-points) to 67 min (60 atoms, 3 k-points) on 16 vCPUs (AMD EPYC), summing to 2.0 h.", "Together these used 43 vCPU-hours.", "These runs were for 7 cuts of its faces together."]}}